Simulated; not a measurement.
{"material": "Hf0.5Zr0.5O2 with Ga on 6.25% of the cation sites and compensating vacancies on 1.56% of the O sites, as a (001) film at +2% biaxial strain", "series": ["Hf0.5Zr0.5O2 with 2 X on cation sites and 1 anion vacancy, in a cell of 32 formula units, as a (001) film at +2% strain: the element X changes", "Hf0.5Zr0.5O2 with 2 Ga on cation sites and 1 anion vacancy, in a cell of 32 formula units, as a (001) film: the strain changes", "Fluorite oxides with 2 Ga on cation sites and 1 anion vacancy, in a cell of 32 formula units, as a (001) film at +2% strain: the host changes", "Hf0.5Zr0.5O2 with 2n Ga on cation sites and n anion vacancies, in a cell of 32 formula units, as a (001) film at +2% strain: the number n changes"], "method": "Plane-wave PAW DFT in our DFT code, with static nuclei, in a neutral periodic cell of 32 formula units, Hf15Zr15Ga2O63. Structures were searched with the learned potential PET-MAD, which also proposed the steps, and relaxed on r²SCAN+rVV10's forces at the k-point (¼, ¼, ¼). Values in r²SCAN, PBEsol and LDA are each relaxed again in that functional, on its own lattice, and HSE06's are single points on the r²SCAN+rVV10 structures. Energies, gaps and charges are taken on four k-points that include Γ, after a search for lower electronic states, which also tries spin in the main method, and in the others if the gap is narrow. A gap is between the last filled and the first empty level there, a defect's included. The smooth cutoff is centred at 570 eV, or 510 eV in HSE06. The film is a bulk cell with no surfaces, whose plane is held at this strain from the same composition's stress-free polar phase (positive is tensile). It can stretch and shear out of that plane. The polar phase's long axis is a, its polar and spacer layers alternate along b, and its polar axis is c. Space groups are those of the pure oxides. Each phase was tested for a plateau by relaxing its atoms further, towards 0.001 eV/Å, and then its cell if they moved, and any fall of over 0.5 meV per formula unit was kept. The cations are in one fixed quasi-random arrangement. Coordinations are Hoppe's effective ones, with their weighted bond lengths. PET-MAD tried each compensating vacancy or guest anion on each site in turn, separately in each stress-free phase. The search for the tetragonal phase leans against forms in which Hf and Zr lose their eighth bond, and of two searches for a sevenfold phase, one that keeps it whole is preferred to one that half collapses. Each rival phase is clamped to the same plane, in the lowest of the orientations that fit it best. The polar phase has the film's named orientation, and is listed again in its own lowest one, which is the fair match for its rivals. Lattices are in the first one's axes. The orientations that are tried follow the pure phase's shape and symmetry, so with dopants or vacancies an untried one can lie lower. The other methods keep the main one's orientations, which needn't be their lowest, as the functionals differ in how far they favour a denser one. A phase that wasn't found may last in an orientation that fits less well. Two cells' levels are lined up by the mean electrostatic potential at their O atoms. There is no vibrational, surface or interface energy.", "known_errors": ["The checks against measurements give mean differences, for r²SCAN+rVV10 unless another method is named. Our marks were set beforehand. A value's is in brackets, and changes between compositions or stresses have to be within 50% of their size, with 80% going the right way.", "The polar phase's lattice constants, against measured ones of HfO2 with Ce, Y or Zr and of ZrO2: 0.6% off on 16 values (mark 1%). This met our marks.", "The HSE06 gap, against a film of Hf0.5Zr0.5O2: 6% too high on 1 value (mark 10%). This met our marks.", "The tetragonal phase's energy over the monoclinic's at 0 K, against the heats of that change in hot HfO2 and ZrO2: 28% too high on 2 values (mark 30%); the change is 98% off. This missed our marks.", "Whether the dopants with which one lab found a high remanent polarisation (Y, La, Sr, Ba, Nd, Sm and Er) favour polar over monoclinic HfO2, at 6.25%, more than those with a low one (Al, Ga, In, Mg, Co and Ni): 42 of 42 pairs go the right way. This met our marks. The order within either group wasn't tested.", "Which way HfO2's phases move with more Y, Sr, Ba, Mg or Ce, against experiment: 5 of 6 go the right way. This met our marks. The wrong one is Mg's.", "Other dopants weren't checked, nor the effects of vacancies or strain.", "VASP's r²SCAN+rVV10 differs by 6% on 23 energies (of 36 meV per formula unit on average).", "In undoped crystals, on 33 energies (of 47 meV per formula unit on average), the differences from the RPA are 6% for r²SCAN+rVV10, 33% for r²SCAN, 13% for PBEsol, 35% for LDA and 50% for HSE06.", "A doped cell's stress-free phases are searched twice, the second time harder. So a lower form may remain.", "Another quasi-random arrangement of the dopants changed 84 energies between phases by 24% on average, and 28 meV per formula unit at most."], "energy_over_the_polar_phase_meV_per_formula_unit": {"monoclinic (P2₁/c)": {"r²SCAN+rVV10": -64.0, "r²SCAN": -79.7, "PBEsol": -79.7, "LDA": -68.6, "HSE06": -88.7, "methods_agree_on_the_sign": "yes"}, "antipolar orthorhombic (Pbca)": {"r²SCAN+rVV10": -6.6, "r²SCAN": 2.5, "PBEsol": -5.9, "LDA": -11.5, "HSE06": 7.2, "methods_agree_on_the_sign": "no"}, "best-oriented polar": {"r²SCAN+rVV10": -12.8, "r²SCAN": -12.8, "PBEsol": -11.8, "LDA": -11.7, "HSE06": -11.5, "methods_agree_on_the_sign": "yes"}}, "lowest_of_these": {"r²SCAN+rVV10": "monoclinic", "r²SCAN": "monoclinic", "PBEsol": "monoclinic", "LDA": "monoclinic", "HSE06": "monoclinic"}, "changes": {"from": "Hf0.5Zr0.5O2 with Ga on 6.25% of the cation sites and compensating vacancies on 1.56% of the O sites, as a (001) film at 0% biaxial strain", "the monoclinic (P2₁/c) phase's energy over that of the polar phase in the film's named orientation, in meV per formula unit": {"r²SCAN+rVV10": -38.8, "r²SCAN": -41.6, "PBEsol": -37.9, "LDA": -37.9, "HSE06": -41.4, "methods_agree_on_the_sign": "yes"}, "the antipolar orthorhombic (Pbca) phase's energy over that of the polar phase in the film's named orientation, in meV per formula unit": {"r²SCAN+rVV10": -4.5, "r²SCAN": -0.9, "PBEsol": -4.9, "LDA": -7.9, "HSE06": 0.0, "methods_agree_on_the_sign": "too close to tell"}, "the best-oriented polar phase's energy over that of the polar phase in the film's named orientation, in meV per formula unit": {"r²SCAN+rVV10": -12.8, "r²SCAN": -12.8, "PBEsol": -11.8, "LDA": -11.7, "HSE06": -11.5, "methods_agree_on_the_sign": "yes"}, "the polar phase's gap, in eV": {"r²SCAN+rVV10": -0.13, "r²SCAN": -0.1, "PBEsol": -0.09, "LDA": -0.13, "HSE06": -0.12, "methods_agree_on_the_sign": "yes"}, "the polar phase's last filled and first empty levels, in eV": {"HSE06": [-0.04, -0.17]}}, "phases": {"polar orthorhombic (Pca2₁)": {"search": "PET-MAD relaxed 17 starts, of which 17 kept this phase, and r²SCAN+rVV10 refined 1.", "r²SCAN+rVV10": {"a_b_c_A": [5.348, 5.127, 5.004], "angles_deg": [90.1, 90.0, 90.0], "volume_per_cation_site_A3": 34.31, "by_element": {"Ga": {"coordination": 4.6, "bond_A": 1.951, "bader_charge_e": 1.99}, "Hf": {"coordination": 6.4, "bond_A": 2.134, "bader_charge_e": 2.73}, "Zr": {"coordination": 6.4, "bond_A": 2.144, "bader_charge_e": 2.69}, "O": {"coordination": 3.2, "bond_A": 2.128, "bader_charge_e": -1.35}}, "mean_anion_shifts_from_fluorite_A": {"tetragonal_along_a": 0.382, "polar_along_c": 0.223, "antipolar_along_c": 0.24}, "mean_stress_in_the_plane_GPa": 7.5, "rms_shift_from_the_pure_phase_A": 0.16}, "r²SCAN": {"a_b_c_A": [5.369, 5.139, 5.021], "angles_deg": [90.1, 90.0, 90.0]}, "PBEsol": {"a_b_c_A": [5.34, 5.123, 4.996], "angles_deg": [90.2, 90.0, 90.0]}, "LDA": {"a_b_c_A": [5.289, 5.085, 4.95], "angles_deg": [90.2, 90.0, 90.0]}, "gap_eV": {"r²SCAN+rVV10": 3.89, "r²SCAN": 3.94, "PBEsol": 3.48, "LDA": 3.46, "HSE06": 5.02}, "lowest_sites_found": [{"what": "anion vacancy", "bonded_sites": ["Ga", "Zr", "Zr"], "nearest_dopant_A": 2.2}]}, "monoclinic (P2₁/c)": {"search": "PET-MAD relaxed 18 starts, of which 18 kept this phase, and r²SCAN+rVV10 refined 2.", "r²SCAN+rVV10": {"a_b_c_A": [5.348, 5.127, 5.124], "angles_deg": [90.2, 99.4, 90.0], "volume_per_cation_site_A3": 34.66, "by_element": {"Ga": {"coordination": 5.0, "bond_A": 1.976, "bader_charge_e": 2.0}, "Hf": {"coordination": 6.6, "bond_A": 2.122, "bader_charge_e": 2.72}, "Zr": {"coordination": 6.5, "bond_A": 2.129, "bader_charge_e": 2.68}, "O": {"coordination": 3.3, "bond_A": 2.119, "bader_charge_e": -1.35}}, "mean_stress_in_the_plane_GPa": 0.4}, "r²SCAN": {"a_b_c_A": [5.369, 5.139, 5.137], "angles_deg": [90.2, 99.4, 90.0]}, "PBEsol": {"a_b_c_A": [5.34, 5.123, 5.121], "angles_deg": [90.2, 99.6, 90.0]}, "LDA": {"a_b_c_A": [5.289, 5.085, 5.078], "angles_deg": [90.2, 99.6, 90.0]}, "gap_eV": {"r²SCAN+rVV10": 4.24, "r²SCAN": 4.29, "PBEsol": 3.7, "LDA": 3.67, "HSE06": 5.37}, "last_filled_and_first_empty_levels'_shifts_from_the_polar_phase_eV": {"HSE06": [0.07, 0.42]}, "lowest_sites_found": [{"what": "anion vacancy", "bonded_sites": ["Ga", "Hf", "Zr"], "nearest_dopant_A": 2.1}]}, "antipolar orthorhombic (Pbca)": {"search": "PET-MAD relaxed 18 starts, of which 18 kept this phase, and r²SCAN+rVV10 refined 1.", "r²SCAN+rVV10": {"a_b_c_A": [5.348, 5.127, 4.925], "angles_deg": [90.3, 90.5, 90.0], "volume_per_cation_site_A3": 33.76, "by_element": {"Ga": {"coordination": 4.9, "bond_A": 1.986, "bader_charge_e": 1.99}, "Hf": {"coordination": 6.8, "bond_A": 2.146, "bader_charge_e": 2.73}, "Zr": {"coordination": 6.6, "bond_A": 2.154, "bader_charge_e": 2.68}, "O": {"coordination": 3.4, "bond_A": 2.138, "bader_charge_e": -1.35}}, "mean_stress_in_the_plane_GPa": 7.3}, "r²SCAN": {"a_b_c_A": [5.369, 5.139, 4.938], "angles_deg": [90.3, 90.5, 90.0]}, "PBEsol": {"a_b_c_A": [5.34, 5.123, 4.92], "angles_deg": [90.3, 90.5, 90.0]}, "LDA": {"a_b_c_A": [5.289, 5.085, 4.88], "angles_deg": [90.3, 90.5, 90.0]}, "gap_eV": {"r²SCAN+rVV10": 4.09, "r²SCAN": 4.14, "PBEsol": 3.61, "LDA": 3.59, "HSE06": 5.24}, "last_filled_and_first_empty_levels'_shifts_from_the_polar_phase_eV": {"HSE06": [0.01, 0.23]}, "lowest_sites_found": [{"what": "anion vacancy", "bonded_sites": ["Ga", "Zr", "Zr"], "nearest_dopant_A": 2.2}]}, "tetragonal (P4₂/nmc)": {"search": "PET-MAD relaxed 1 start, of which 0 kept this phase, and r²SCAN+rVV10 refined 1.", "not_found": "In r²SCAN+rVV10 it distorted past our own limits for counting it as that phase. It ended 0.43 Å rms from the pure tetragonal phase, with 9 atoms over 0.7 Å from its sites, and 30% of the way to the antipolar phase. That end lies at -36.9 meV per formula unit from the polar phase."}, "best-oriented polar": {"search": "PET-MAD relaxed 18 starts, of which 18 kept this phase, and r²SCAN+rVV10 refined 2.", "r²SCAN+rVV10": {"a_b_c_A": [5.348, 5.127, 4.971], "angles_deg": [90.3, 90.0, 90.0], "volume_per_cation_site_A3": 34.08, "by_element": {"Ga": {"coordination": 4.9, "bond_A": 1.966, "bader_charge_e": 2.0}, "Hf": {"coordination": 6.5, "bond_A": 2.132, "bader_charge_e": 2.73}, "Zr": {"coordination": 6.4, "bond_A": 2.142, "bader_charge_e": 2.69}, "O": {"coordination": 3.2, "bond_A": 2.126, "bader_charge_e": -1.35}}, "mean_stress_in_the_plane_GPa": 5.5}, "r²SCAN": {"a_b_c_A": [5.369, 5.139, 4.987], "angles_deg": [90.3, 90.0, 90.0]}, "PBEsol": {"a_b_c_A": [5.34, 5.123, 4.965], "angles_deg": [90.4, 90.1, 90.0]}, "LDA": {"a_b_c_A": [5.289, 5.085, 4.922], "angles_deg": [90.4, 90.0, 90.0]}, "gap_eV": {"r²SCAN+rVV10": 3.95, "r²SCAN": 3.99, "PBEsol": 3.53, "LDA": 3.51, "HSE06": 5.08}, "last_filled_and_first_empty_levels'_shifts_from_the_polar_phase_eV": {"HSE06": [-0.02, 0.04]}}, "non-polar orthorhombic (Pbcn)": {"not_found": "It wasn't found without stress, so it wasn't tried as a film."}}, "r²SCAN+rVV10_structure_of_the_polar_phase": {"cell_A": [[10.697, 0.0, 0.0], [0.0, 10.255, 0.0], [0.0, -0.026, 10.008]], "fractional_positions": {"Ga": "0.9996 0.0002 0.0078; 0.2281 0.4952 0.2667", "Hf": "0.0139 0.0072 0.4995; 0.9819 0.2352 0.7565; 0.0126 0.5054 0.5019; 0.9925 0.7460 0.2496; 0.2652 0.2453 0.4972; 0.2599 0.7370 0.4911; 0.4878 0.2491 0.2516; 0.4812 0.2476 0.7511; 0.5246 0.5090 0.9958; 0.5144 0.5075 0.4970; 0.4895 0.7454 0.2532; 0.7288 0.0080 0.7488; 0.7627 0.2452 0.9987; 0.7673 0.2423 0.4986; 0.7700 0.7467 0.9982", "Zr": "0.9878 0.2391 0.2447; 0.0217 0.5054 0.0043; 0.9836 0.7460 0.7494; 0.2359 0.0088 0.2467; 0.2385 0.0152 0.7404; 0.2663 0.2548 0.0151; 0.2332 0.5067 0.7455; 0.2747 0.7230 0.0155; 0.5087 0.0076 0.9985; 0.5139 0.0091 0.4960; 0.4782 0.7439 0.7448; 0.7366 0.0081 0.2442; 0.7406 0.5054 0.2504; 0.7365 0.5101 0.7447; 0.7638 0.7443 0.4964", "O": "0.1432 0.1449 0.1297; 0.1114 0.1396 0.3782; 0.1388 0.1475 0.6281; 0.0933 0.0932 0.8764; 0.0724 0.3995 0.1739; 0.1796 0.4080 0.4293; 0.0643 0.4055 0.6785; 0.1814 0.4042 0.9191; 0.1587 0.6201 0.1384; 0.1048 0.6443 0.3822; 0.1364 0.6406 0.6273; 0.1173 0.6552 0.8853; 0.0835 0.8928 0.1396; 0.1749 0.9015 0.4130; 0.0718 0.9056 0.6711; 0.3928 0.1175 0.1267; 0.3613 0.1094 0.3748; 0.3858 0.1103 0.6255; 0.3470 0.1190 0.8768; 0.3230 0.3561 0.1839; 0.4327 0.3406 0.4301; 0.3180 0.3447 0.6729; 0.4347 0.3465 0.9273; 0.4136 0.6269 0.1114; 0.3553 0.6047 0.3612; 0.3852 0.6112 0.6161; 0.3654 0.6042 0.8708; 0.3264 0.8490 0.1722; 0.4274 0.8410 0.4252; 0.3117 0.8449 0.6670; 0.4012 0.8585 0.9118; 0.6401 0.1425 0.1219; 0.6124 0.1433 0.3725; 0.6374 0.1429 0.6229; 0.5981 0.1383 0.8726; 0.5731 0.4074 0.1730; 0.6802 0.4065 0.4271; 0.5657 0.4101 0.6762; 0.6854 0.4089 0.9215; 0.6547 0.6376 0.1220; 0.6104 0.6393 0.3721; 0.6355 0.6420 0.6204; 0.6113 0.6478 0.8723; 0.5706 0.9053 0.1702; 0.6767 0.9060 0.4203; 0.5640 0.9080 0.6732; 0.6748 0.9056 0.9233; 0.8913 0.1036 0.1135; 0.8613 0.1093 0.3703; 0.8894 0.1087 0.6205; 0.8407 0.1252 0.8618; 0.8216 0.3413 0.1731; 0.9292 0.3449 0.4220; 0.8201 0.3436 0.6735; 0.9367 0.3402 0.9293; 0.9031 0.6156 0.1240; 0.8620 0.6120 0.3732; 0.8863 0.6108 0.6228; 0.8630 0.6127 0.8739; 0.8243 0.8448 0.1734; 0.9294 0.8496 0.4182; 0.8173 0.8465 0.6713; 0.9300 0.8548 0.9193"}}, "run_times": ["one phase's search with PET-MAD, and its r²SCAN+rVV10 relaxations in our DFT code, 5 runs (95 atoms): 739 to 1,706 s each on 4 vCPUs (AMD EPYC).", "one phase's search with PET-MAD, and its r²SCAN+rVV10 relaxations in our DFT code, 5 runs (95 atoms): 730 to 2,903 s each on 8 vCPUs (AMD EPYC).", "tighter r²SCAN+rVV10 relaxations of the phases in our DFT code, 5 runs (95 atoms): 93 to 166 s each on 8 vCPUs (Intel Xeon).", "one phase's r²SCAN+rVV10 relaxations in our DFT code as a clamped film, with starts and steps from PET-MAD, 5 runs (95 atoms): 179 to 380 s each on 8 vCPUs (AMD EPYC, Intel Xeon).", "r²SCAN+rVV10 single points in our DFT code, with a search for lower electronic states and Bader charges (95 atoms): 2,412 s on 8 vCPUs (Intel Xeon).", "the phases, bands and saddle relaxed again in r²SCAN, in our DFT code, with steps from PET-MAD (95 atoms): 4,232 s on 8 vCPUs (Intel Xeon).", "tighter r²SCAN relaxations of the phases in our DFT code (95 atoms): 590 s on 8 vCPUs (Intel Xeon).", "r²SCAN single points in our DFT code, with a search for lower electronic states (95 atoms): 1,644 s on 8 vCPUs (Intel Xeon).", "the phases, bands and saddle relaxed again in PBEsol, in our DFT code, with steps from PET-MAD (95 atoms): 4,876 s on 8 vCPUs (Intel Xeon).", "tighter PBEsol relaxations of the phases in our DFT code (95 atoms): 458 s on 8 vCPUs (Intel Xeon).", "PBEsol single points in our DFT code, with a search for lower electronic states (95 atoms): 393 s on 8 vCPUs (Intel Xeon).", "the phases, bands and saddle relaxed again in LDA, in our DFT code, with steps from PET-MAD (95 atoms): 3,662 s on 8 vCPUs (Intel Xeon).", "tighter LDA relaxations of the phases in our DFT code (95 atoms): 184 s on 8 vCPUs (Intel Xeon).", "LDA single points in our DFT code, with a search for lower electronic states (95 atoms): 475 s on 8 vCPUs (Intel Xeon).", "HSE06 single points in our DFT code, with a search for lower electronic states, 2 runs (95 atoms): 14 to 59 s each on one H100."]}